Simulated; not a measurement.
{"series": "Ions by the loss of H from SiHₙ(SiH3), in the gas", "what_changes": "the number of H ligands, n", "about": "These values are gathered from the members' own records, and the series may have further members that aren't given here. A pair of members is compared in the methods that have both. The methods disagree on it if two put it in opposite orders, each by more than any stated margin, and it's otherwise too close to tell if one is within that margin. Signs are counted likewise. A percentage is null where the mean size is within the margin. Agreement between methods doesn't show that they're right.", "quantities": [{"quantity": "the threshold at 0 K of dissociative attachment, with the electron on what is lost, in eV", "methods_and_checks": ["A threshold is the least energy that an electron has to bring for the parts at rest, with no barrier or resonance calculated, and a negative one means that the step gives out energy. Single points in PySCF, in a triple-zeta basis with diffuse functions (quadruple zeta for CCSD(T)), on ωB97X-D3(BJ) structures, with a shared spin–orbit shift and, unless the value is vertical, zero-point energy. A member may never have been made. Each ion has the lowest form that any start reached. Other isomers weren't searched for, and may lie lower. Thresholds of attachment aren't checked against measurements."], "members": [{"member": "e⁻ + SiH3SiH → Si(SiH3) + H⁻", "ωB97M-V": 2.47, "PBE0-D3(BJ)": 2.46, "r²SCAN-D4": 2.39, "B2GP-PLYP-D3(BJ)": 2.59, "CCSD(T)": 2.47}, {"member": "e⁻ + Si2H5 → SiH3SiH + H⁻", "ωB97M-V": 2.15, "PBE0-D3(BJ)": 2.52, "r²SCAN-D4": 2.6, "B2GP-PLYP-D3(BJ)": 2.53, "CCSD(T)": 2.29}, {"member": "e⁻ + Si2H6 → Si2H5 + H⁻", "ωB97M-V": 3.03, "PBE0-D3(BJ)": 3.0, "r²SCAN-D4": 2.91, "B2GP-PLYP-D3(BJ)": 3.18, "CCSD(T)": 3.05}], "agreement": {"margin": 0.05, "all methods": {"on_each_member's_sign": {"agree": 3, "disagree": 0}, "on_each_pair's_order": {"agree": 2, "disagree": 1}}, "PBE0-D3(BJ) against ωB97M-V": {"on_each_member's_sign": {"agree": 3, "disagree": 0}, "on_each_pair's_order": {"agree": 2, "disagree": 1}, "mean_difference": 0.11, "mean_absolute_difference_as_percent_of_the_mean_size": 5.4, "mean_absolute_difference_in_changes_between_members_as_percent_of_their_mean_size": 45.5}, "r²SCAN-D4 against ωB97M-V": {"on_each_member's_sign": {"agree": 3, "disagree": 0}, "on_each_pair's_order": {"agree": 2, "disagree": 1}, "mean_difference": 0.0833, "mean_absolute_difference_as_percent_of_the_mean_size": 8.5, "mean_absolute_difference_in_changes_between_members_as_percent_of_their_mean_size": 64.8}, "B2GP-PLYP-D3(BJ) against ωB97M-V": {"on_each_member's_sign": {"agree": 3, "disagree": 0}, "on_each_pair's_order": {"agree": 3, "disagree": 0}, "mean_difference": 0.217, "mean_absolute_difference_as_percent_of_the_mean_size": 8.5, "mean_absolute_difference_in_changes_between_members_as_percent_of_their_mean_size": 29.5}, "CCSD(T) against ωB97M-V": {"on_each_member's_sign": {"agree": 3, "disagree": 0}, "on_each_pair's_order": {"agree": 3, "disagree": 0}, "mean_difference": 0.0533, "mean_absolute_difference_as_percent_of_the_mean_size": 2.1, "mean_absolute_difference_in_changes_between_members_as_percent_of_their_mean_size": 15.9}}}, {"quantity": "the threshold at 0 K of dissociative ionisation, in eV", "methods_and_checks": ["A threshold is the least energy that an electron has to bring for the parts at rest, with no barrier or resonance calculated, and a negative one means that the step gives out energy. Single points in PySCF, in a triple-zeta basis with diffuse functions (quadruple zeta for CCSD(T)), on ωB97X-D3(BJ) structures, with a shared spin–orbit shift and, unless the value is vertical, zero-point energy. A member may never have been made. Each ion has the lowest form that any start reached. Other isomers weren't searched for, and may lie lower. The check that follows covers only the members that are marked as within it. On 16 measured thresholds of dissociative ionisation (of halomethanes, three hydrides and three carbonyls), ωB97M-V is off by a mean of 0.25 eV (2.1%), which passes the limit of 3% that was set beforehand, as do its trends."], "members": [{"member": "e⁻ + SiH3SiH → Si(SiH3)⁺ + H + 2 e⁻", "ωB97M-V": 10.72, "PBE0-D3(BJ)": 10.81, "r²SCAN-D4": 10.95, "B2GP-PLYP-D3(BJ)": 10.7, "CCSD(T)": 10.84}, {"member": "e⁻ + Si2H5 → SiH3SiH⁺ + H + 2 e⁻", "ωB97M-V": 11.16, "PBE0-D3(BJ)": 11.25, "r²SCAN-D4": 11.38, "B2GP-PLYP-D3(BJ)": 11.16, "CCSD(T)": 11.32}, {"member": "e⁻ + Si2H6 → Si2H5⁺ + H + 2 e⁻", "ωB97M-V": 11.3, "PBE0-D3(BJ)": 11.32, "r²SCAN-D4": 11.43, "B2GP-PLYP-D3(BJ)": 11.24, "CCSD(T)": 11.4}], "agreement": {"margin": 0.05, "all methods": {"on_each_member's_sign": {"agree": 3, "disagree": 0}, "on_each_pair's_order": {"agree": 2, "disagree": 0, "too_close_to_tell": 1}}, "PBE0-D3(BJ) against ωB97M-V": {"on_each_member's_sign": {"agree": 3, "disagree": 0}, "on_each_pair's_order": {"agree": 3, "disagree": 0}, "mean_difference": 0.0667, "mean_absolute_difference_as_percent_of_the_mean_size": 0.6, "mean_absolute_difference_in_changes_between_members_as_percent_of_their_mean_size": 12.1}, "r²SCAN-D4 against ωB97M-V": {"on_each_member's_sign": {"agree": 3, "disagree": 0}, "on_each_pair's_order": {"agree": 2, "disagree": 0, "too_close_to_tell": 1}, "mean_difference": 0.193, "mean_absolute_difference_as_percent_of_the_mean_size": 1.7, "mean_absolute_difference_in_changes_between_members_as_percent_of_their_mean_size": 17.2}, "B2GP-PLYP-D3(BJ) against ωB97M-V": {"on_each_member's_sign": {"agree": 3, "disagree": 0}, "on_each_pair's_order": {"agree": 3, "disagree": 0}, "mean_difference": -0.0267, "mean_absolute_difference_as_percent_of_the_mean_size": 0.2, "mean_absolute_difference_in_changes_between_members_as_percent_of_their_mean_size": 10.3}, "CCSD(T) against ωB97M-V": {"on_each_member's_sign": {"agree": 3, "disagree": 0}, "on_each_pair's_order": {"agree": 3, "disagree": 0}, "mean_difference": 0.127, "mean_absolute_difference_as_percent_of_the_mean_size": 1.1, "mean_absolute_difference_in_changes_between_members_as_percent_of_their_mean_size": 10.3}}}, {"quantity": "the threshold at 0 K of dissociative attachment, with the electron on what remains, in eV", "methods_and_checks": ["A threshold is the least energy that an electron has to bring for the parts at rest, with no barrier or resonance calculated, and a negative one means that the step gives out energy. Single points in PySCF, in a triple-zeta basis with diffuse functions (quadruple zeta for CCSD(T)), on ωB97X-D3(BJ) structures, with a shared spin–orbit shift and, unless the value is vertical, zero-point energy. A member may never have been made. Each ion has the lowest form that any start reached. Other isomers weren't searched for, and may lie lower. Thresholds of attachment aren't checked against measurements."], "members": [{"member": "e⁻ + SiH3SiH → Si(SiH3)⁻ + H", "ωB97M-V": 1.59, "PBE0-D3(BJ)": 1.2, "r²SCAN-D4": 1.11, "B2GP-PLYP-D3(BJ)": 1.43, "CCSD(T)": 1.44}, {"member": "e⁻ + Si2H5 → SiH3SiH⁻ + H", "ωB97M-V": 1.38, "PBE0-D3(BJ)": 1.34, "r²SCAN-D4": 1.38, "B2GP-PLYP-D3(BJ)": 1.47, "CCSD(T)": 1.4}, {"member": "e⁻ + Si2H6 → Si2H5⁻ + H", "ωB97M-V": 1.91, "PBE0-D3(BJ)": 1.84, "r²SCAN-D4": 1.87, "B2GP-PLYP-D3(BJ)": 2.01, "CCSD(T)": 1.95}], "agreement": {"margin": 0.05, "all methods": {"on_each_member's_sign": {"agree": 3, "disagree": 0}, "on_each_pair's_order": {"agree": 2, "disagree": 1}}, "PBE0-D3(BJ) against ωB97M-V": {"on_each_member's_sign": {"agree": 3, "disagree": 0}, "on_each_pair's_order": {"agree": 2, "disagree": 1}, "mean_difference": -0.167, "mean_absolute_difference_as_percent_of_the_mean_size": 10.2, "mean_absolute_difference_in_changes_between_members_as_percent_of_their_mean_size": 66.0}, "r²SCAN-D4 against ωB97M-V": {"on_each_member's_sign": {"agree": 3, "disagree": 0}, "on_each_pair's_order": {"agree": 2, "disagree": 1}, "mean_difference": -0.173, "mean_absolute_difference_as_percent_of_the_mean_size": 10.7, "mean_absolute_difference_in_changes_between_members_as_percent_of_their_mean_size": 90.6}, "B2GP-PLYP-D3(BJ) against ωB97M-V": {"on_each_member's_sign": {"agree": 3, "disagree": 0}, "on_each_pair's_order": {"agree": 2, "disagree": 0, "too_close_to_tell": 1}, "mean_difference": 0.01, "mean_absolute_difference_as_percent_of_the_mean_size": 7.2, "mean_absolute_difference_in_changes_between_members_as_percent_of_their_mean_size": 49.1}, "CCSD(T) against ωB97M-V": {"on_each_member's_sign": {"agree": 3, "disagree": 0}, "on_each_pair's_order": {"agree": 2, "disagree": 0, "too_close_to_tell": 1}, "mean_difference": -0.03, "mean_absolute_difference_as_percent_of_the_mean_size": 4.3, "mean_absolute_difference_in_changes_between_members_as_percent_of_their_mean_size": 35.8}}}]}